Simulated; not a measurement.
{"formula": "Sr3Pd2O6", "space_group": "C2/c", "property": "band gap under pressure", "method": {"name": "r²SCAN, from cells of slightly less and more volume with the shape and atoms relaxed, at 0 K", "program": "dft", "known_error": "In our tests of r²SCAN on nine mostly stiff crystals without moments, the gap's dE/d ln V was on average 1.0 eV from the measured one and its dE/dP 7 meV per GPa, though a soft crystal's error per GPa can be many times that."}, "notes": ["The remaining notes are on the crystal's structure and ground state.", "In our tests on compounds of Rh, Ir, Pd, Pt or Au with oxygen or a halogen, the gap in r²SCAN was typically 30 to 50% narrower than HSE06's, which may itself be too wide."], "structure": {"cell": {"a": 9.382, "b": 9.823, "c": 6.738, "beta": 90.57}, "sites": [["Sr", "4e", 0, 0.0964, 0.25], ["Sr", "8f", 0.1849, 0.4254, 0.3735], ["Pd", "4c", 0.25, 0.25, 0], ["Pd", "4e", 0, 0.6836, 0.25], ["O", "8f", 0.0555, 0.331, 0.0436], ["O", "8f", 0.1532, 0.07, 0.933], ["O", "8f", 0.2168, 0.3158, 0.7187]], "relaxed_in": "r²SCAN", "starting_structure": "a guess, made by putting other elements into another crystal's structure, and relaxing or resizing it with learned potentials"}, "values": {"gap_slope_with_pressure_meV_per_GPa": 11.5, "gap_slope_with_log_volume_eV": -1.23, "least_direct_gap_slope_with_log_volume_eV": -1.23, "hydrostatic_bulk_modulus_GPa": 107}, "ground_state": {"method": "r²SCAN", "program": "dft", "energy_above_hull_meV_per_atom": 0, "band_gap_eV": 1.8, "magnetic_order": "none"}, "notes_on_the_results": {"notes": ["With 2% less and more volume (steps of 0.02 in ln V), and the shape and atoms relaxed, the pressure changes by +2.23 and −2.04 GPa, which is a bulk modulus of 107 GPa. Each 1% of volume changes a by 0.30%, b by 0.41% and c by 0.29%, and the angles too.", "The r²SCAN gap changes by +24 meV when squeezed and by −25 meV when stretched, so dE/d ln V is −1.23 eV and dE/dP is 11.5 meV per GPa.", "The gap stays direct, so the least direct gap has nearly the same slope."]}, "run_times": {"this_property": ["r²SCAN relaxation in a fixed cell, 7 runs (22 atoms, 128 k-points): from 17 s (2 steps) to 32 s (5 steps) on 16 vCPUs (AMD EPYC), summing to 2.9 min.", "r²SCAN single point with band energies, 3 runs (22 atoms, 32 k-points): from 13 s to 16 s (both of those: bands at 48 k-points) on 16 vCPUs (AMD EPYC), summing to 44 s.", "Together these used 58 vCPU-minutes."]}}